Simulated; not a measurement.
{"material": "amorphous SiO₂/largely crystalline HfO₂ with an oxide layer of 50% Sr and 50% Y", "family": "dipole layers between amorphous silica and largely crystalline hafnia", "design": {"dopant": "Sr", "codopant": "Y", "share": 50}, "added_cations_1e14_per_cm2": {"Sr": 3.63, "Y": 3.63}, "method": "Learned potentials made this structure. NEP89 quenched the two films, and PET-MAD relaxed them, and then, with every mass set to 25 u, melted the middle of the stack at 5000 K, held it at 3200 K for 4.5 ps, cooled it to 1400 K in 9 ps and then to 100 K, and relaxed it. r²SCAN at 500 eV (PAW, Γ point, dipole correction) then relaxed it for up to 12 steps, towards 0.12 eV/Å. Atoms tagged 0 stayed where the potentials put them, and those tagged 2 moved as one body. The undoped stacks' and crystalline oxides' values were calculated beforehand in the DFT code, with the same PAW files. A threshold shift is the vacuum step of a blank, which is the same stack with a layer of HfO₂, less this stack's.", "check_against_measurements": "This method missed its check: for six elements, differences between mean shifts were 0.32 V off, where 0.25 was allowed and predicting no change gives 0.44. That supports a large change's direction, and not its size. The other quantities are unchecked. Measured with Sr alone, in other stacks: the most negative of five caps of unknown dose (Kirsch et al., Applied Physics Letters, 2008), whose shifts were 0.25 to 0.6 V in size (Sivasubramani et al., VLSI Symposium 2007). Measured with Y alone, in other stacks: −0.14 V for 0.1 nm of its oxide, and −0.22 V for 0.7 nm (Zheng et al., IEEE Transactions on Electron Devices, 2022).", "limits": "There is no silicon channel, gate metal or fixed charge, and the layer was put at the interface by hand. The potentials have no explicit long-range electrostatics. PET-MAD's energies favour large dipoles more than r²SCAN's do, so it probably exaggerates differences between layers. The slab's free faces can set its gap. The melt's height is fixed by an assumed volume for each oxide, which the added thickness mostly repeats.", "note": "This is one small glass. Its step scatters from glass to glass by 0.6 to 1.2 V, depending on the layer, so only the mean of many is a prediction. A state's shares are as the DFT code divides it among the atoms, and another division would give other shares.", "zero_of_the_shifts": "The blank only adds HfO₂ to HfO₂, which should shift nothing, yet its vacuum step lies 0.26 ± 0.05 V from that of the stack with no layer, for an unknown cause. So the zero of these shifts is unsure by about that much, and those from the blank were mostly more negative than the measured ones.", "threshold_shift_of_all_cells_V": {"mean": -0.611, "standard_error": 0.078, "cells": 128, "mean_from_the_stack_with_no_layer": -0.346}, "r2SCAN": {"vacuum_step_hafnia_less_silica_eV": -1.068, "slab_gap_eV": 4.185, "highest_filled_state_shares": {"O": 0.94, "Si": 0.03, "Hf": 0.0, "Y": 0.03, "Sr": 0.0}, "lowest_empty_state_shares": {"O": 0.39, "Si": 0.0, "Hf": 0.6, "Y": 0.0, "Sr": 0.01}, "threshold_shift_V": 0.014, "largest_force_left_eV_per_angstrom": 0.087, "dopants": {"Sr": {"effective_coordination_number": 5.59, "oxygen_bond_angstrom": 2.553, "share_of_its_oxygens_on_Si": 0.52, "share_of_its_oxygens_on_Hf": 0.56}, "Y": {"effective_coordination_number": 5.49, "oxygen_bond_angstrom": 2.274, "share_of_its_oxygens_on_Si": 0.67, "share_of_its_oxygens_on_Hf": 0.38}}, "Si_O_Si_bridges": 42, "oxygens_on_one_Si": 13, "O_O_bonds": 0}, "structure_from_the_learned_potentials": {"cell_angstrom": [10.5, 10.5, 29.0], "elements": "O Si O O O Si Si Si Si O O Si O O Si O O Si O O O Si O O O O O Si Si Si O O O O O Si O Si O Si O O O Si Si O O O Si Si O O Si O Si O O O O O O Si O O Si O O O O O O Si Hf O O Hf O Hf O Hf O O Hf O Hf O O O O O Hf Hf Hf O O Hf O O O Hf O Hf O Hf O O O O Hf Hf Hf Hf O Hf O O O Hf O O O O O Hf O Hf O O O O Hf O O O O Hf O O O O O Hf O O Y O Sr Y Y O O O Sr O O Y Sr O Sr O O O", "tags": "000101101000011110101101111000110100010111000001100111101000011001010111222211211122221111112221221122221111221112222112212122111112211121222211111111111111111111", "positions_angstrom": [[9.705, 2.914, 5.238], [5.353, 4.503, 6.649], [2.316, 9.972, 5.763], [6.142, 3.793, 10.629], [0.91, 6.389, 7.578], [8.033, 5.829, 12.087], [2.231, 5.038, 10.832], [0.956, 6.766, 5.979], [9.433, 6.71, 14.726], [6.154, 0.969, 7.844], [7.594, 1.298, 5.676], [10.492, 2.656, 8.388], [0.578, 3.699, 7.293], [7.24, 8.768, 10.115], [5.044, 4.822, 12.628], [1.978, 6.703, 10.387], [2.092, 10.033, 10.268], [9.18, 1.547, 6.015], [5.36, 10.269, 10.176], [6.654, 5.392, 6.269], [5.464, 5.437, 16.307], [2.213, 10.18, 11.944], [1.204, 1.643, 8.766], [0.621, 10.387, 12.472], [5.861, 9.058, 12.419], [3.722, 4.906, 11.506], [8.432, 6.485, 10.651], [7.882, 5.614, 7.275], [3.874, 9.891, 6.299], [2.011, 6.292, 8.764], [8.734, 6.654, 13.263], [6.114, 6.372, 9.67], [5.508, 2.968, 6.132], [8.377, 6.556, 15.948], [10.183, 0.298, 5.665], [0.75, 9.684, 6.228], [4.953, 0.424, 5.597], [7.49, 7.296, 9.555], [9.308, 1.839, 7.613], [4.222, 6.014, 15.384], [10.094, 0.131, 10.037], [4.232, 5.416, 13.886], [0.666, 5.363, 5.156], [6.073, 1.426, 6.279], [3.725, 6.947, 6.462], [9.153, 5.271, 6.43], [5.13, 4.514, 8.27], [2.186, 4.696, 9.234], [10.034, 3.513, 11.318], [10.303, 4.247, 5.972], [4.221, 5.457, 6.004], [9.928, 3.38, 9.724], [0.988, 0.097, 9.196], [9.714, 2.01, 11.958], [6.277, 4.702, 9.366], [3.804, 10.355, 7.863], [0.994, 4.272, 11.611], [2.442, 7.147, 5.526], [4.506, 8.368, 6.224], [0.769, 9.697, 7.861], [0.193, 8.203, 5.762], [6.828, 9.914, 11.429], [6.657, 1.033, 11.934], [7.91, 7.113, 7.925], [4.909, 0.551, 8.813], [2.873, 8.848, 12.544], [7.689, 4.542, 8.496], [4.198, 1.882, 9.339], [3.37, 6.848, 8.058], [3.148, 0.9, 12.411], [6.416, 5.742, 12.405], [9.788, 0.342, 11.607], [0.86, 6.544, 23.405], [0.852, 2.542, 21.837], [0.86, 5.068, 22.022], [4.358, 1.29, 23.418], [2.108, 3.687, 19.927], [2.778, 9.972, 17.677], [2.609, 5.394, 23.838], [0.604, 2.149, 19.507], [8.647, 1.024, 14.679], [9.743, 9.276, 20.231], [6.107, 3.954, 22.311], [6.11, 0.142, 23.844], [0.856, 1.287, 23.417], [7.856, 10.321, 22.023], [7.918, 8.022, 18.762], [6.138, 3.709, 20.218], [1.605, 0.934, 18.427], [9.271, 1.319, 19.626], [8.051, 10.034, 19.416], [4.898, 1.924, 19.646], [7.858, 6.543, 23.408], [4.354, 7.791, 21.83], [0.858, 10.322, 22.016], [6.232, 3.543, 16.476], [2.606, 2.584, 23.792], [7.853, 2.544, 21.832], [7.915, 3.954, 15.307], [9.243, 4.705, 16.691], [6.11, 7.833, 23.785], [7.857, 1.292, 23.416], [4.359, 10.318, 22.029], [2.608, 3.952, 22.316], [6.705, 1.228, 19.608], [1.15, 8.717, 17.751], [4.248, 0.178, 18.975], [10.41, 7.997, 14.885], [6.108, 9.205, 22.313], [9.607, 9.208, 22.302], [7.361, 0.691, 16.095], [0.556, 5.085, 19.364], [2.726, 10.147, 15.725], [4.358, 6.538, 23.413], [2.602, 7.836, 23.783], [9.6, 2.588, 23.794], [7.854, 7.793, 21.823], [0.792, 8.058, 19.663], [2.03, 6.441, 19.434], [9.609, 5.399, 23.836], [4.357, 5.067, 22.022], [7.937, 4.948, 18.401], [9.608, 7.839, 23.773], [4.528, 8.441, 19.736], [4.354, 2.54, 21.832], [2.606, 9.204, 22.308], [6.133, 9.796, 15.529], [9.643, 3.816, 20.288], [6.224, 9.31, 20.256], [8.304, 10.181, 17.481], [7.727, 6.494, 19.825], [9.609, 0.144, 23.833], [6.108, 5.392, 23.836], [9.831, 6.521, 20.105], [4.004, 8.266, 17.866], [7.923, 2.927, 19.477], [2.603, 0.142, 23.836], [5.674, 6.714, 19.58], [7.857, 5.071, 22.02], [0.86, 7.793, 21.819], [6.105, 2.585, 23.787], [9.606, 3.956, 22.317], [0.005, 3.447, 17.983], [4.858, 2.962, 17.966], [4.407, 9.514, 14.191], [6.029, 2.058, 15.262], [4.354, 8.029, 10.726], [4.79, 1.992, 11.329], [1.365, 7.007, 16.292], [7.639, 2.48, 17.477], [2.548, 9.025, 20.194], [5.448, 3.336, 13.027], [0.276, 10.332, 15.083], [2.941, 5.578, 16.259], [8.779, 4.312, 12.066], [7.537, 2.519, 13.447], [3.998, 5.188, 18.659], [8.49, 9.987, 11.949], [6.466, 7.778, 16.769], [10.413, 5.425, 15.087], [4.335, 7.601, 15.183], [0.081, 6.004, 17.641]]}, "structure_after_r2SCAN": {"cell_angstrom": [10.5, 10.5, 29.0], "elements": "O Si O O O Si Si Si Si O O Si O O Si O O Si O O O Si O O O O O Si Si Si O O O O O Si O Si O Si O O O Si Si O O O Si Si O O Si O Si O O O O O O Si O O Si O O O O O O Si Hf O O Hf O Hf O Hf O O Hf O Hf O O O O O Hf Hf Hf O O Hf O O O Hf O Hf O Hf O O O O Hf Hf Hf Hf O Hf O O O Hf O O O O O Hf O Hf O O O O Hf O O O O Hf O O O O O Hf O O Y O Sr Y Y O O O Sr O O Y Sr O Sr O O O", "tags": "000101101000011110101101111000110100010111000001100111101000011001010111222211211122221111112221221122221111221112222112212122111112211121222211111111111111111111", "positions_angstrom": [[9.705, 2.914, 5.238], [5.353, 4.503, 6.649], [2.316, 9.972, 5.763], [6.09, 4.014, 10.698], [0.91, 6.389, 7.578], [8.303, 5.857, 11.992], [2.34, 4.94, 10.737], [0.956, 6.766, 5.979], [9.775, 6.805, 14.501], [6.154, 0.969, 7.844], [7.594, 1.298, 5.676], [10.492, 2.656, 8.388], [0.578, 3.699, 7.293], [7.376, 8.816, 10.076], [5.38, 4.695, 12.242], [2.019, 6.634, 10.39], [2.132, 10.032, 10.254], [9.18, 1.547, 6.015], [5.323, 10.189, 10.115], [6.654, 5.392, 6.269], [5.687, 5.376, 15.923], [2.252, 10.06, 11.939], [1.204, 1.643, 8.766], [0.716, 10.346, 12.486], [5.963, 9.049, 12.36], [3.825, 4.747, 11.307], [8.583, 6.482, 10.511], [7.882, 5.614, 7.275], [3.874, 9.891, 6.299], [2.011, 6.292, 8.764], [9.083, 6.774, 13.039], [6.167, 6.444, 9.659], [5.508, 2.968, 6.132], [8.702, 6.564, 15.698], [10.183, 0.298, 5.665], [0.75, 9.684, 6.228], [4.953, 0.424, 5.597], [7.577, 7.333, 9.536], [9.308, 1.839, 7.613], [4.385, 5.83, 15.0], [10.129, 0.093, 10.067], [4.543, 5.432, 13.463], [0.666, 5.363, 5.156], [6.073, 1.426, 6.279], [3.725, 6.947, 6.462], [9.153, 5.271, 6.43], [5.13, 4.514, 8.27], [2.192, 4.678, 9.132], [10.174, 3.451, 11.29], [10.303, 4.247, 5.972], [4.221, 5.457, 6.004], [9.931, 3.377, 9.71], [1.004, 0.09, 9.201], [9.817, 1.966, 11.941], [6.278, 4.798, 9.335], [3.804, 10.355, 7.863], [1.153, 4.123, 11.542], [2.442, 7.147, 5.526], [4.506, 8.368, 6.224], [0.769, 9.697, 7.861], [0.193, 8.203, 5.762], [6.984, 9.874, 11.406], [6.824, 1.016, 11.705], [7.91, 7.113, 7.925], [4.909, 0.551, 8.813], [2.895, 8.689, 12.447], [7.689, 4.542, 8.496], [4.265, 1.9, 9.388], [3.37, 6.848, 8.058], [3.286, 0.69, 12.464], [6.738, 5.717, 12.362], [9.879, 0.277, 11.656], [1.098, 6.395, 23.056], [1.09, 2.393, 21.488], [1.098, 4.918, 21.672], [4.596, 1.141, 23.069], [2.385, 3.518, 19.602], [3.005, 9.878, 17.466], [2.847, 5.244, 23.488], [0.834, 2.037, 19.167], [8.736, 0.892, 14.509], [9.978, 9.123, 19.883], [6.345, 3.804, 21.962], [6.348, -0.008, 23.495], [1.094, 1.138, 23.068], [8.094, 10.171, 21.674], [8.151, 7.89, 18.405], [6.407, 3.595, 19.886], [1.676, 0.816, 17.958], [9.518, 1.18, 19.293], [8.291, 9.896, 19.085], [5.15, 1.849, 19.335], [8.096, 6.394, 23.059], [4.592, 7.642, 21.481], [1.096, 10.173, 21.667], [6.571, 3.538, 16.264], [2.844, 2.434, 23.443], [8.091, 2.394, 21.483], [8.282, 3.879, 15.12], [9.641, 4.758, 16.382], [6.348, 7.684, 23.436], [8.095, 1.142, 23.067], [4.597, 10.169, 21.68], [2.846, 3.802, 21.967], [6.934, 1.078, 19.314], [1.364, 8.624, 17.449], [4.453, 0.136, 18.669], [10.723, 8.083, 14.725], [6.346, 9.056, 21.964], [9.845, 9.058, 21.953], [7.439, 0.592, 15.901], [0.854, 4.967, 19.08], [2.864, 10.022, 15.535], [4.596, 6.389, 23.064], [2.84, 7.687, 23.434], [9.838, 2.438, 23.445], [8.092, 7.644, 21.474], [1.013, 7.893, 19.3], [2.33, 6.308, 19.273], [9.847, 5.249, 23.486], [4.595, 4.918, 21.673], [8.18, 4.83, 18.013], [9.846, 7.689, 23.424], [4.753, 8.234, 19.419], [4.592, 2.39, 21.483], [2.844, 9.055, 21.959], [6.126, 9.716, 15.451], [9.903, 3.673, 19.939], [6.44, 9.142, 19.888], [8.618, 10.088, 17.145], [7.968, 6.361, 19.473], [9.847, -0.006, 23.484], [6.346, 5.242, 23.487], [10.05, 6.362, 19.764], [4.162, 8.099, 17.567], [8.174, 2.775, 19.168], [2.841, -0.008, 23.487], [5.903, 6.546, 19.188], [8.095, 4.921, 21.671], [1.098, 7.643, 21.47], [6.343, 2.435, 23.438], [9.844, 3.806, 21.968], [0.273, 3.393, 17.659], [5.136, 2.904, 17.667], [4.433, 9.429, 14.05], [6.269, 2.068, 15.058], [4.376, 8.0, 10.671], [4.815, 1.83, 11.389], [1.854, 7.052, 15.886], [7.831, 2.278, 17.231], [2.765, 8.926, 19.83], [5.652, 3.248, 12.906], [0.281, 10.335, 15.534], [3.14, 5.277, 15.868], [8.982, 4.321, 12.012], [7.743, 2.476, 13.31], [4.166, 5.07, 18.24], [8.594, 9.909, 12.013], [6.652, 7.619, 16.45], [10.763, 5.509, 14.784], [4.173, 7.441, 14.957], [0.532, 5.989, 17.37]]}, "run_times": ["melt and quench of 2 cells with the learned potential PET-MAD, 64 runs (162 atoms): 1,998 to 7,492 s each on 4 vCPUs (AMD EPYC, Intel Xeon).", "r²SCAN relaxation, 128 runs (162 atoms): 122 to 1,138 s each on 16 vCPUs (AMD EPYC, Intel Xeon).", "HSE06 single point, 4 runs (162 atoms): 464 to 1,174 s each on 16 vCPUs (AMD EPYC, Intel Xeon)."]}